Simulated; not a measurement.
{"formula": "KSrBi", "space_group": "Pnma", "property": "relaxed structure and formation energy", "method": {"name": "r²SCAN+rVV10", "program": "our DFT code"}, "notes": ["A learned potential took the relaxation's first steps, and DFT finished it. No distortion of lower symmetry was looked for, except any that an order of spins or orbitals brings, so the crystal may be unstable against one.", "The values with spin–orbit coupling rest on a further run, with no atom moved. All the others leave it out. In our tests on six compounds, our DFT code and VASP differed by 0.01 eV per atom on average in the coupling's effect on the formation energy.", "The hull is built from a list of measured and predicted phases of these elements, in the same method. Most of those were relaxed by a learned potential and then loosely by DFT, which in a few left the potential's cell as it was.", "Without spin–orbit coupling, which lowers free atoms of Tl, Pb, Bi and Po, the cohesive energy is too high.", "The formation energy is relative to bcc K, fcc Sr (ferromagnetic in r²SCAN+rVV10, unlike the real metal; the moments lower that metal by about 8 meV per Sr atom) and rhombohedral Bi.", "Without spin–orbit coupling, the gap in r²SCAN+rVV10 of a compound of Pb, Bi or Po can be far wider than the real one, as it is in PbTe and Bi₂Te₃.", "With spin–orbit coupling a gap in r²SCAN+rVV10 is usually too narrow, so it needn't be nearer the real one than the gap without."], "structure": {"cell": {"a": 8.99, "b": 5.53, "c": 9.904}, "sites": [["K", "4c", 0.0137, 0.25, 0.1786], ["Sr", "4c", 0.1543, 0.25, 0.5811], ["Bi", "4c", 0.2782, 0.25, 0.8992]], "relaxed_in": "r²SCAN+rVV10", "before_relaxation": {"source": "a calculated one from the Open Quantum Materials Database", "space_group": "Pnma", "cell": {"a": 9.175, "b": 5.565, "c": 10.022}, "sites": [["K", "4c", 0.0165, 0.25, 0.1744], ["Sr", "4c", 0.1513, 0.25, 0.579], ["Bi", "4c", 0.2801, 0.25, 0.8953]]}}, "values": {"formation_energy_eV_per_atom": -0.883, "energy_above_hull_meV_per_atom": 0, "cohesive_energy_eV_per_atom": 2.69, "band_gap_eV": 1.24, "gap_is_direct": true, "least_direct_gap_eV": 1.24, "density_g_per_cm3": 4.53, "volume_Å3_per_atom": 41.03, "magnetic_order": "none", "formation_energy_with_spin_orbit_eV_per_atom": -0.866, "band_gap_with_spin_orbit_eV": 0.93, "least_direct_gap_with_spin_orbit_eV": 0.93, "dimensions_of_bonding": 3, "is_polar": false, "nearest_neighbours_Å": {"Sr–Bi": 3.34, "K–Bi": 3.65}, "neighbours": {"K": "5 Bi (1 at 3.65, 2 at 3.89 and 2 at 3.99 Å), 6 Sr (2 at 3.95, 1 at 4.13 and 3 at 4.18 Å) and 2 K at 4.50 Å [1 more Bi at 4.69 Å]", "Sr": "4 Bi (1 at 3.34, 2 at 3.36 and 1 at 3.39 Å) and 6 K (2 at 3.95, 1 at 4.13 and 3 at 4.18 Å)", "Bi": "4 Sr (1 at 3.34, 2 at 3.36 and 1 at 3.39 Å) and 5 K (1 at 3.65, 2 at 3.89 and 2 at 3.99 Å) [1 more K at 4.69 Å]"}, "lowest_mixture_of_other_formulas": [{"formula": "Sr3Bi2", "space_group": "R-3", "share_of_atoms": 0.556, "formation_energy_eV_per_atom": -1.116, "structure_is_by_analogy": true}, {"formula": "K3Bi", "space_group": "P6_3/mmc", "share_of_atoms": 0.444, "formation_energy_eV_per_atom": -0.507, "structure_is_from": "the Materials Project"}], "energy_above_that_mixture_meV_per_atom": -38}, "notes_on_the_results": {"notes": ["Another structure of this formula, one from our own calculations in space group P6_3/mmc, lies 5 meV per atom below the crystal, which counts as a tie, and its volume is about 11% smaller.", "The relaxed crystal is itself among the listed phases, one from OQMD.", "No moments survive from a start with parallel spins.", "The band gap is direct, at Γ."], "on_the_method": {"known_error": "On compounds with a large volume per atom in our tests, it missed measured formation enthalpies by 0.06 eV per atom and volumes by 1.7% on average. Its competing phases and elements may have used any of our builds. Put on one zero, their energies agreed within 0.13 meV per atom in nine of ten, but about one magnetic run in fifty ended in another state."}}, "run_times": {"relaxation_and_ground_state": ["The learned potential PET-MAD, first guess at the structure, which DFT may not use (12 atoms): 14 s on 4 vCPUs (Intel Xeon).", "Our DFT code, r²SCAN+rVV10 single point, 2 runs (12 atoms): 16 s (12 k-points) and 40 s (24 k-points, spin-polarised) on 4 vCPUs (Intel Xeon).", "Our DFT code, r²SCAN+rVV10 relaxation, 2 runs (12 atoms): 13 s (24 k-points, 6 steps) and 16 s (90 k-points, 2 steps) on 16 vCPUs.", "Our DFT code, r²SCAN+rVV10 single point with band energies (12 atoms, 24 k-points, bands at 58 k-points): 18 s on 16 vCPUs (Intel Xeon).", "Our DFT code, r²SCAN+rVV10 single point with band energies (12 atoms, 24 k-points, bands at 4 k-points): 20 s on 4 vCPUs (Intel Xeon).", "Our DFT code, r²SCAN+rVV10+SOC single point with band energies, 2 runs (12 atoms, 12 k-points): 11 s (with a search for the band edges over many further k-points) and 16 s (bands at 15 k-points) on 16 vCPUs.", "Together these used 26 vCPU-minutes."]}}